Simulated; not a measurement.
{"property": "capture of carriers at a defect's level", "host": "monoclinic HfO₂", "formula": "HfO2", "space_group": "P2_1/c", "defect": "La on a site of Hf next to Sn on a site of Hf", "symbol": "La_Hf–Sn_Hf", "level": "(0/-1)", "series": ["Capture at the levels of La_Hf–Sn_Hf in monoclinic HfO₂", "Capture at the (0/-1) level of La_Hf in monoclinic HfO₂, alone and with a neighbouring defect", "Capture at the (0/-1) level of Sn_Hf in monoclinic HfO₂, alone and with a neighbouring defect"], "method": "Every value is calculated by DFT, and not measured, in our plane-wave PAW DFT code. Each is under its method's name: the screened hybrid HSE06; DD-r²SCAN, which is r²SCAN with a share of 1/ε∞ = 0.22 of unscreened exact exchange; the middle-range hybrid HISS; or plain r²SCAN, whose gap is too narrow. The cell has 144 sites, on r²SCAN's lattice, with one mean-value k-point and smooth cutoffs centred on 510 eV (HSE06 and HISS) and 540 eV (DD-r²SCAN and r²SCAN). Each charge's start came from a search of many sites, shapes and spins in r²SCAN and HSE06, on an earlier build. HSE06 relaxed those starts. To find two states that a downhill path joins, one charge's structure is then given the other charge and relaxed. Each method relaxed both states at those spins, and followed each along the line through the minima, with closed shells kept unpolarised. Lower electronic states were searched for at both minima's structures, and not at the other points. The points take a looser SCF tolerance than the default, which moved a test's energy by under 0.2 meV. Where the carrier leaves its orbital on the defect, the difference of the two curves is extended as a straight line. Levels have Kumagai and Oba's correction (Phys. Rev. B 89, 195205), and count from that method's own band edges. The ions beyond the cell are added, as a second vibration that a point charge displaces, to the relaxation energies, Huang–Rhys factors, light, barriers and cross-sections. Cross-sections follow Alkauskas, Yan and Van de Walle (Phys. Rev. B 90, 075202), on each method's anharmonic curves. All take HSE06's electron–phonon coupling with the bands within 26 meV of the edge, uncorrected for the cell's charge, and a point charge's Sommerfeld factor at HSE06's harmonic mean mass. That analysis is by our own code. There is no spin–orbit coupling, dispersion term, vibrational entropy or narrowing of the gap by vibrations.", "lab_check": {"result": "This kind missed most of the marks that were set before it was compared with measurements. Only its levels passed. The figures are HSE06's, mostly for Si, Ge and GaN, and no gate oxide or silicon nitride was checked.", "levels": "Passed in HSE06 and DD-r²SCAN, and missed in the other two. 55 of 57 were found, and missed by 0.13 eV on average (10% of the gap), and by up to 0.67. DD-r²SCAN's missed by 0.13, HISS's by 0.18 and r²SCAN's by 0.28. Differences within a host missed by 0.14 eV, which is 90% of their mean size, though those over 0.2 eV had the right sign in 93% of pairs. The only three in oxides (Ga₂O₃ and ZnO) were all about 0.4 eV too shallow (34 to 71% of their depth). HSE06's gaps of GaN and AlN are 8% too narrow, and the other hybrids' 5 to 16% too wide. Oxides' gaps may be further off.", "relaxation_energies": "Missed. 20 were too large by 0.17 eV on average (53% of the measured mean), as an offset and not a factor, and the other hybrids' were larger still. In GaN about 0.07 eV of that comes from how the measured ones are defined. Changes within a host were good to 28%, and those over 0.1 eV had the right sign in 96% of pairs. Ten phonon energies were 37% too low, largely as they leave out the ions beyond the cell.", "light": "Missed. All 16 energies were too low, by 0.45 eV on average (17%; DD-r²SCAN's missed by 12% and HISS's by 11%) and by up to 1.3 in ZnO, though changes over 0.2 eV within a host all had the right sign. Ten widths in GaN were within 11% on average, but their order was unreliable.", "cross_sections": "Missed badly. 30 of 44 got a value. The 16 that release under three times their relaxation energy were off by a median factor of 10, and by up to 10⁵. The other 14 were off by a median factor of about 6,000, and by up to 10¹⁰ or more, nearly all too low, as were all 7 at attractive centres.", "barriers": "Missed. The cross-sections' own had a value for only 11, which missed by 0.02 eV on average, or as much as their size. Of the 16 classical barriers on the curves, 8 were under 0.1 eV, and the rest were 0.12 to 2.3 eV. So a high barrier or a small cross-section here doesn't show that the real capture is slow."}, "known_error": "A random sample, of 69 levels of 25 defects, was repeated in HSE06 in a cell about twice as large, at one k-point. In gaps over 2 eV the levels moved by 0.3% of the gap on average, the relaxation energies by 1.5% of their mean and the barriers by 5% of theirs. In narrower gaps those were 1.3%, 7% and 27%, the last mostly in a few cases. Cross-sections typically moved under twofold, but at worst by over 10⁵ (in Ge). By the later, fuller set of those repeats, about one in nine distances between the minima, and one in seven Huang–Rhys factors, moved by 10% or more. Searching 26 crossings in all coordinates changed their barriers by about 20% of their mean, and lowered 5 by over 0.1 eV. In a small cell, VASP's HSE06 repeated 172 sums of the two relaxation energies to 0.3% of their mean in the wider gaps, and to 0.5% in the narrower. In one more it ended in another electronic state, and was 55% higher. A barrier that rests on an extended curve is rough. Searching 61 defects again, with three times the random moves, found a lower state at 7 of their 183 stable charges (4%).", "definitions": "Q is the mass-weighted distance along the straight line from the higher charge's minimum (x = 0) to the lower's (x = 1). A charge's relaxation energy is its energy at the other's structure above its own minimum. Its phonon energy is from the cell's curvature along Q about that minimum, and its Huang–Rhys factor counts the phonons in its relaxation. A barrier on the curves is the least classical energy at which the two states meet, with the carrier at its band's edge. Tunnelling or a crossing off the line can make a real activation energy far lower, and a repulsive centre's field adds to it. Marcus's is (released − λ)²/4λ, for the mean relaxation energy λ, where the two are within twofold. A capture is inverted if it releases more than the final charge's relaxation energy. Light's energies are vertical ones, between the level and that band's edge. They're given where they lie in the gap and both charges keep the carrier on the defect, and don't show that it glows. A width is at half height, for a Gaussian. It takes one vibration along the line for all those in the cell, and so is narrower than they would give wherever soft and stiff ones both take part. A cross-section is for direct capture by many phonons alone, into one final structure, and is the coefficient over √(3kT/m), with the density-of-states mass. It leaves out capture through excited or hydrogen-like states, other vibrations, Auger capture and light, so a real one can be far larger. The carrier is taken to be in its band, though many oxides trap holes by themselves. A host's atom between the sites, with an empty site beside it, has sometimes just swung aside by about 1 Å, with its bonds whole. A small v is a vacancy.", "notes_with_values_in_HSE06_unless_they_name_another_method": ["In this host HSE06 traps a hole with no defect, about 0.11 eV from its band's edge. So a defect binds one only by as much as its level is deeper than that."], "band_gap_eV": {"HSE06": 5.72, "DD-r²SCAN": 6.58, "HISS": 6.58, "r²SCAN": 4.59}, "level_above_valence_band_eV": {"HSE06": 1.0, "DD-r²SCAN": 1.46, "HISS": 1.44, "r²SCAN": 0.39}, "distance_between_the_minima_u½Å": {"HSE06": 3.32, "DD-r²SCAN": 3.42, "HISS": 3.46, "r²SCAN": 3.12}, "longest_move_of_an_atom_Å": {"HSE06": 0.27, "DD-r²SCAN": 0.28, "HISS": 0.28, "r²SCAN": 0.24}, "part_of_each_relaxation_energy_from_ions_beyond_the_cell_eV": 0.28, "states": [{"charge": 0, "net_spin_μB": 1, "structure_in_HSE06": "One La lies on a 7-fold site of Hf, with 7 O at 2.23 to 2.47 Å. One Sn lies on a 7-fold site of Hf, with 6 O at 2.00 to 2.13 Å. Those two atoms are 3.82 Å apart.", "relaxation_is_a_rough_one_from_an_extended_curve_in": "HSE06 and r²SCAN", "relaxation_energy_eV": {"HSE06": 1.15, "DD-r²SCAN": 1.21, "HISS": 1.32, "r²SCAN": 0.9}, "phonon_energy_meV": {"HSE06": 27, "DD-r²SCAN": 28, "HISS": 28, "r²SCAN": 24}, "Huang_Rhys_factor": {"HSE06": 35.0, "DD-r²SCAN": 37.0, "HISS": 40.0, "r²SCAN": 29.0}}, {"charge": -1, "net_spin_μB": 0, "structure_in_HSE06": "One La lies on a 7-fold site of Hf, with 7 O at 2.25 to 2.46 Å. One Sn lies on a 7-fold site of Hf, with 6 O at 1.97 to 2.13 Å. Those two atoms are 3.84 Å apart.", "relaxation_energy_eV": {"HSE06": 1.5, "DD-r²SCAN": 1.55, "HISS": 1.62, "r²SCAN": 1.24}, "phonon_energy_meV": {"HSE06": 30, "DD-r²SCAN": 30, "HISS": 30, "r²SCAN": 28}, "Huang_Rhys_factor": {"HSE06": 44.0, "DD-r²SCAN": 46.0, "HISS": 47.0, "r²SCAN": 37.0}}], "electron_capture": {"reaction": "La_Hf–Sn_Hf(0) + e⁻ → La_Hf–Sn_Hf(-1)", "centre": "neutral", "energy_released_eV": {"HSE06": 4.72, "DD-r²SCAN": 5.12, "HISS": 5.14, "r²SCAN": 4.2}, "Marcus's_barrier_eV": {"HSE06": 2.18, "DD-r²SCAN": "over 2.5", "HISS": 2.3, "r²SCAN": 2.29}, "emitted_light_eV": {"HSE06": 3.22, "DD-r²SCAN": 3.58, "HISS": 3.52, "r²SCAN": 2.96}, "its_width_at_0_K_eV": {"HSE06": 0.61, "DD-r²SCAN": 0.61, "HISS": 0.62, "r²SCAN": 0.56}, "absorbed_light_that_frees_the_carrier_eV": {"DD-r²SCAN": 6.33, "HISS": 6.46}, "doubts_on_the_cross_section": "In HSE06 the capture releases over three times its relaxation energy, where one vibration gives far too little, and other routes usually take over.", "direct_multiphonon_cross_section_at_300_K_cm²": {"HSE06": "under 1e-24", "DD-r²SCAN": "under 1e-24", "HISS": "under 1e-24", "r²SCAN": "under 1e-24"}, "in_HSE06": {"coupling_eV_per_u½Å": 0.012, "coupling_taken_at": "La_Hf–Sn_Hf(0)", "Sommerfeld_factor_at_300_K": 1.0}}, "hole_capture": {"reaction": "La_Hf–Sn_Hf(-1) + h⁺ → La_Hf–Sn_Hf(0)", "centre": "attractive", "energy_released_eV": {"HSE06": 1.0, "DD-r²SCAN": 1.46, "HISS": 1.44, "r²SCAN": 0.39}, "barrier_rests_on_an_extended_curve_in": "HSE06, DD-r²SCAN, HISS and r²SCAN", "barrier_on_the_curves_eV": {"HSE06": 0.01, "DD-r²SCAN": 0.02, "HISS": 0.0, "r²SCAN": 0.08}, "Marcus's_barrier_eV": {"HSE06": 0.02, "DD-r²SCAN": 0.0, "HISS": 0.0, "r²SCAN": 0.11}, "emitted_light_eV": {"DD-r²SCAN": 0.25, "HISS": 0.12}, "absorbed_light_that_frees_the_carrier_eV": {"HSE06": 2.5, "DD-r²SCAN": 3.0, "HISS": 3.05, "r²SCAN": 1.63}, "doubts_on_the_cross_section": "The coupling along the line is very weak, as it is where symmetry forbids it, so other vibrations, or a band just past the edge, may carry the capture. An attractive centre often captures much faster through its hydrogen-like states.", "direct_multiphonon_cross_section_at_300_K_cm²": {"HSE06": 2.3e-15, "DD-r²SCAN": 2.1e-15, "HISS": 2.9e-15, "r²SCAN": 1.4e-16}, "its_range_among_the_hybrids_in_decades": 0.1, "in_HSE06": {"coupling_eV_per_u½Å": 0.0021, "coupling_taken_at": "La_Hf–Sn_Hf(0)", "Sommerfeld_factor_at_300_K": 15.0, "coefficient_at_300_K_cm³_per_s": 1.5e-08, "cross_section_cm²": {"150 K": 5.2e-15, "450 K": 1.3e-15}, "its_activation_energy_near_300_K_eV": -0.03}}, "agreement_between_methods": {"the_level_lies": {"in the gap's lower half": "HSE06, DD-r²SCAN, HISS and r²SCAN"}, "the_lower_barrier_on_the_curves_is": {"the hole's": "HSE06, DD-r²SCAN, HISS and r²SCAN"}, "the_electron's_capture_is": {"inverted": "HSE06, DD-r²SCAN, HISS and r²SCAN"}, "the_hole's_capture_is": {"not inverted": "HSE06 and r²SCAN", "inverted": "DD-r²SCAN and HISS"}, "range_of_λ_among_the_hybrids_as_percent_of_its_mean": 10}, "atoms_in_HSE06": {"orbital_that_takes_the_carrier": "By Löwdin's projections at x = 0.5 and one k-point, which can make like atoms differ, it has 48% on O13 (mostly p) and 30% on O1 (mostly p), and 5% on the half of the atoms that is furthest from the defect.", "bonds_and_near_distances_that_change_most_Å_from_0_to_-1": ["O1–O13 2.14 → 2.46", "O1–La1 2.412 → 2.268", "O5–La1 3.377 → 3.512", "Hf3–O13 2.153 → 2.036", "Hf1–O14 2.069 → 2.142", "O13–Hf2 2.180 → 2.113", "O3–Sn1 2.054 → 2.112"], "columns": "atom | place at x = 0, in Å from the defect's middle | move to x = 1, in Å | moments at x = 0 and 1, in μB | Bader charges likewise", "nearest_atoms": ["La1 | -1.36 1.32 0.28 | -0.08 0.04 0.01 | 0.03 0.00 | 2.20 2.18", "Sn1 | 1.36 -1.32 -0.28 | -0.02 0.06 0.07 | 0.00 0.00 | 2.62 2.62", "O1 | 0.76 0.28 0.77 | -0.26 -0.02 -0.05 | 0.35 0.00 | -1.14 -1.35", "O2 | -0.45 -2.17 -0.38 | 0.02 -0.05 -0.03 | 0.00 0.00 | -1.36 -1.36", "O3 | 2.44 -2.71 -1.33 | -0.01 0.02 0.02 | 0.00 0.00 | -1.39 -1.39", "O4 | 2.05 -2.48 1.28 | -0.02 -0.03 0.01 | 0.00 0.00 | -1.38 -1.39", "O5 | 0.52 -0.41 -1.94 | 0.03 -0.04 -0.04 | 0.00 0.00 | -1.37 -1.37", "O6 | 2.90 -0.07 -1.04 | -0.01 0.01 0.01 | 0.00 0.00 | -1.40 -1.40", "O7 | -0.33 3.16 -0.42 | -0.02 0.02 0.00 | 0.00 0.00 | -1.35 -1.35", "O8 | -2.33 -0.15 -1.21 | 0.00 -0.01 -0.01 | 0.00 0.00 | -1.40 -1.40", "O9 | -0.71 2.12 2.40 | 0.01 0.01 0.00 | 0.00 0.00 | -1.35 -1.36", "O10 | -2.73 -0.21 1.58 | -0.03 0.00 0.01 | 0.00 0.00 | -1.40 -1.40", "O11 | -2.71 2.56 -1.38 | -0.03 0.03 -0.02 | 0.00 0.00 | -1.40 -1.40", "O12 | -3.14 2.62 1.39 | -0.05 0.03 0.02 | 0.01 0.00 | -1.40 -1.40", "O13 | 2.66 0.10 1.75 | 0.07 -0.05 0.00 | 0.54 0.00 | -1.02 -1.38", "Hf1 | 0.96 1.07 2.70 | 0.03 -0.07 -0.11 | 0.00 0.00 | 2.74 2.75", "Hf2 | 3.55 1.50 0.33 | 0.00 -0.06 0.05 | 0.00 0.00 | 2.78 2.78", "Hf3 | 3.16 -1.59 2.99 | 0.01 0.07 -0.03 | 0.01 0.00 | 2.76 2.76", "O14 | 1.61 2.54 4.00 | 0.00 -0.02 -0.03 | 0.00 0.00 | -1.41 -1.41", "O15 | 4.33 2.17 2.21 | 0.04 0.02 0.01 | 0.02 0.00 | -1.35 -1.36"]}, "curves_in_HSE06": {"columns": "x | Q in u½Å | the cell's energy in eV above its own minimum, of La_Hf–Sn_Hf(0) | of La_Hf–Sn_Hf(-1). Brackets mark a point that the curve leaves out, as one charge's electrons are changing their state there or before it, and a dash one that wasn't obtained.", "points": ["-1.47 | -4.89 | 2.622 | (7.876)", "-1.11 | -3.69 | 1.421 | 5.759", "-0.75 | -2.50 | 0.619 | 3.893", "0.00 | 0.00 | 0.000 | 1.215", "0.25 | 0.83 | 0.060 | 0.676", "0.50 | 1.66 | 0.229 | 0.298", "0.75 | 2.49 | 0.490 | 0.074", "1.00 | 3.32 | (0.802) | 0.000", "1.34 | 4.45 | (0.988) | 0.138", "1.72 | 5.69 | – | 0.600", "2.09 | 6.94 | – | 1.402", "2.49 | 8.25 | – | 2.604"]}, "host_crystal": {"primitive_cell_Å": ["5.1136 0.0000 -0.0068", "0.0000 5.1816 0.0000", "-0.8647 0.0000 5.2237"], "supercell_matrix": [[-1, 2, -1], [1, 2, 1], [2, -1, -1]], "nearest_image_Å": 12.4, "means_over_directions_in_r²SCAN": {"optical_permittivity": 4.55, "static_permittivity": 17.6, "mean_longitudinal_optical_phonon_meV": 83}, "masses_of_one_band_and_valley_in_HSE06": {"electron": {"density_of_states": 1.6, "harmonic_mean": 1.3}, "hole": {"density_of_states": 3.1, "harmonic_mean": 2.7}}}, "run_times": ["HSE06 relaxation and search for lower electronic states in our DFT code, 3 runs (144 atoms): 30 to 41 s each on one H100.", "HSE06 in our DFT code: both charges' relaxations, the points of both curves, and the searches for lower electronic states (144 atoms): 232 s on one H100.", "HSE06 relaxation of the perfect supercell, and band edges in the primitive cell, in our DFT code (144 atoms): 19 s on one H200.", "HSE06 electron–phonon couplings with the band edges in our DFT code (144 atoms): 148 s on one H100.", "DD-r²SCAN in our DFT code: both charges' relaxations, the points of both curves, and the searches for lower electronic states (144 atoms): 300 s on one H100.", "DD-r²SCAN relaxation of the perfect supercell, and band edges in the primitive cell, in our DFT code (144 atoms): 17 s on one H200.", "HISS in our DFT code: both charges' relaxations, the points of both curves, and the searches for lower electronic states (144 atoms): 281 s on one H100.", "HISS relaxation of the perfect supercell, and band edges in the primitive cell, in our DFT code (144 atoms): 49 s on one H200.", "r²SCAN in our DFT code: both charges' relaxations, the points of both curves, and the searches for lower electronic states (144 atoms): 1,425 s on 32 vCPUs (AMD EPYC 9755).", "r²SCAN relaxation of the perfect supercell, and band edges in the primitive cell, in our DFT code (144 atoms): 20 s on 32 vCPUs (AMD EPYC)."]}